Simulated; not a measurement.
{"formula": "HgCrBr3", "space_group": "R-3", "property": "band gap", "method": {"name": "HSE06, without phonons or spin–orbit coupling, but for the values that name the coupling", "program": "dft", "known_error": "In our tests on 44 magnetic insulators of 3d metals, HSE06 missed the measured gap, mostly an edge of absorption, by 0.7 eV on average, and was usually too wide."}, "notes": ["The least direct gap is taken within one spin.", "HSE06's band edges were sought on its k-mesh, at points where the ground state's bands lie at or near their edges, and where its own levels pointed to a narrower gap. So a place that symmetry doesn't fix is usually taken from those bands, and is only rough.", "HSE06 can hold up moments and open a false gap in a compound that is really a metal, as many with one d electron or a mixed valence are.", "That is with the moments along c, and is only an estimate, since a magnet's band edges may be other states in the two methods.", "Coordinates of k are in the reciprocal axes of the conventional cell.", "The remaining notes are on the crystal's structure and ground state.", "r²SCAN+U+rVV10 can choose the wrong magnetic order, or give one to a crystal that really has none."], "caution": "The crystal's structure or ground state is in some doubt; see the notes after the results.", "values": {"band_gap_eV": 0.8, "gap_type": "indirect", "valence_top_at": "Γ", "conduction_bottom_at": "near k = (0.2, 0.19, 0.24)", "least_direct_gap_eV": 0.91, "least_direct_gap_at": "zone-boundary point k = (0, 0, 1.5)", "band_gap_with_spin_orbit_eV": 0.81, "sizes_of_the_largest_moments_within_atomic_spheres_μB": {"Cr": 2.94}}, "structure": {"cell": {"a": 6.308, "c": 26.771}, "sites": [["Hg", "6c", 0, 0, 0.1638], ["Cr", "6c", 0, 0, 0.333], ["Br", "18f", 0.0012, 0.3515, 0.0541]], "relaxed_in": "r²SCAN+U+rVV10 (U = 1 eV on Cr)", "starting_structure": "a calculated one from the Alexandria database"}, "ground_state": {"method": "r²SCAN+U+rVV10", "program": "dft", "energy_above_hull_meV_per_atom": 82, "band_gap_eV": 0.45, "band_gap_with_spin_orbit_eV": 0.46, "magnetic_order": "ferromagnetic", "kind_of_order_is_decided_in_this_method": false}, "notes_on_the_results": {"notes": ["Both edges belong to the majority spin.", "The gap with spin–orbit coupling is HSE06's, plus the 0.01 eV that the coupling adds to the gap in r²SCAN+U+rVV10 on this structure.", "The remaining notes are on the crystal's structure and ground state.", "The magnetic order is undecided, since the lowest states are too close to rank with confidence.", "The gap depends on the order: in r²SCAN+U+rVV10 and on the same k-points, another state, with opposed spins and no net moment, has a gap that is 0.05 eV wider."]}, "run_times": {"this_property": ["HSE06 single point with band energies, 2 runs (10 atoms, 25 k-points, bands at 4 k-points, spin-polarised): 38 to 48 s each on 16 vCPUs (Intel Xeon).", "PBEsol+U single point, 6 runs (10 atoms, 16 k-points, spin-polarised): 5 to 28 s each on 4 vCPUs (Intel Xeon), summing to 2.0 min.", "PBEsol+U search for the lowest filling of the orbitals (10 atoms, 16 k-points, spin-polarised, light settings): 13 s on 4 vCPUs (Intel Xeon).", "Together these used 32 vCPU-minutes."]}}